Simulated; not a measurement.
{"formula": "KZn4(BO3)3", "space_group": "P2/c", "property": "the gap in a hybrid whose exact exchange follows the crystal's screening at every distance", "method": {"name": "a range-separated dielectric-dependent hybrid, starting from the crystal as relaxed in r²SCAN", "program": "dft", "run_in": "DD-RSH-CAM with spin–orbit coupling", "in_general": "DD-RSH-CAM (Chen et al., 2018, Phys. Rev. Materials 2, 073803) has full exact exchange at short range, and at long range a share 1/ε∞, by r²SCAN. Elements beyond Ni bring spin–orbit coupling, except beside some lanthanides. Zero-point motion is omitted. On 37 semiconductors without O or Cu, at measured cells, its mean error was 0.16 eV, and plain HSE06's 0.22. Many oxides' gaps are 0.5 to 1 eV too wide. The DFT code gives the permittivity, the screening and the levels. Our own scripts fit the range, and find the band edges, taking levels between the k-mesh's points from a like hybrid of shorter range."}, "notes": ["The DFT code calculated the crystal as relaxed in r²SCAN, with no atom moved, and made its orbitals self-consistent in the dielectric-dependent hybrid DD-RSH-CAM. Here its share of exact exchange falls from 100% at short range to 36.2% at long range, and the rest is PBE's. The share is half way down when two electrons are 0.35 Å apart."], "structure": {"cell": {"a": 6.891, "b": 4.99, "c": 12.508, "beta": 92.81}, "sites": [["K", "2e", 0, 0.2012, 0.25], ["Zn", "4g", 0.208, 0.337, 0.5601], ["Zn", "4g", 0.4881, 0.1515, 0.1231], ["B", "2f", 0.5, 0.6557, 0.25], ["B", "4g", 0.1868, 0.1507, 0.9502], ["O", "2f", 0.5, 0.3793, 0.25], ["O", "4g", 0.039, 0.2497, 0.8882], ["O", "4g", 0.2576, 0.1091, 0.4337], ["O", "4g", 0.2742, 0.2943, 0.0347], ["O", "4g", 0.4072, 0.2066, 0.6674]], "relaxed_in": "r²SCAN", "starting_structure": "a measured one from the Crystallography Open Database"}, "values": {"band_gap_by_DD-RSH-CAM_in_eV": 7.31, "excess_of_the_least_direct_gap_over_the_band_gap_by_DD-RSH-CAM_in_eV": 0.05, "electronic_permittivity_by_r²SCAN": 2.76, "inverse_range_of_the_screening_in_Å⁻¹": 1.38}, "notes_on_the_results": {"notes": ["The share at long range is the inverse of the electronic permittivity, which by perturbation theory in r²SCAN is 2.76, the mean of the principal values 2.58, 2.85 and 2.86.", "The inverse range, μ = 1.38 Å⁻¹, is fitted to the screening, as calculated at 1790 wavevectors in the random-phase approximation on r²SCAN's bands.", "Band gap in DD-RSH-CAM, with spin–orbit coupling: 7.31 eV, indirect, from the zone-boundary point k = (0.5, 0.5, 0) to Γ. The least direct gap is 7.36 eV, at Γ. Without the coupling the band gap is the same. The change that the coupling makes was found on a coarser k-mesh. Here k is in the reciprocal axes of the conventional cell."]}, "run_times": {"this_calculation": ["r²SCAN DFPT permittivity and Born charges with their ground state (34 atoms, 24 k-points, further k-points of its own for the field's response): 19 s on 16 vCPUs (AMD EPYC).", "RPA@r²SCAN dielectric matrix at one q-point with its ground state (34 atoms, 2 k-points, 1,792 empty bands, 150 eV screening cutoff): 44 s on 16 vCPUs (AMD EPYC).", "DD-RSH-CAM single point, 2 runs (34 atoms): 1.9 min (18 k-points) and 1.9 min (8 k-points) on 16 vCPUs.", "DD-RSH-CAM's screened stand-in single point with band energies, 2 runs (34 atoms): 78 s (8 k-points, bands at 4 k-points) and 3.0 min (18 k-points, bands at 6 k-points) on 16 vCPUs (AMD EPYC).", "r²SCAN+SOC single point with band energies (34 atoms, 18 k-points, with a search for the band edges over many further k-points): 19 s on 16 vCPUs (AMD EPYC).", "DD-RSH-CAM+SOC single point (34 atoms, 8 k-points): 34 min on 16 vCPUs (Intel Xeon).", "DD-RSH-CAM's screened stand-in+SOC single point with band energies (34 atoms, 8 k-points, bands at 1 k-point): 6.6 min on 32 vCPUs (Intel Xeon).", "Together these used 15 vCPU-hours."]}}